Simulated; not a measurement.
{"formula": "Y10C3Bi4", "space_group": "I4/mmm", "property": "orbital make-up of the electronic states", "method": {"name": "r²SCAN+rVV10, with Löwdin's projections of the states", "program": "our DFT code", "known_error": "In our tests on 61 crystals, our DFT code and VASP agreed within 0.05 eV on a centre and 1 point on a share nine times in ten, but another choice of orbitals often changes a share by 10 to 60% of itself, and typically moves a centre by 0.1 eV, or by 0.3 for an early metal's d and 0.7 for a metal's p."}, "notes": ["Our DFT code projects the states on free atoms' orbitals, made orthogonal by Löwdin's method, and our own script averages over energy, so counts and shares are approximate.", "A shell's centre is the mean energy of the middle 80% of its filled states, over all its element's atoms, and its marks are the means around their 10% and 90% points. Its count includes its share of the bonds, so a formally empty shell has one too.", "Energies are from the Fermi level, and states are counted down to −17 eV. A shell may have gaps between its marks, so its centre is a mean and needn't be a level. Weight in a distant band can pull a mark far out, and the centre too.", "Densities of states are of both spins, and are converged to about 5%, except beside narrow peaks and in dips. Those at the Fermi level are averaged over about 0.1 eV, so beside a steep edge they take in its tail.", "The rest of the states lies in shells that aren't named, such as most elements' outer s, or in no orbital, as between the atoms. Most metals' empty p shells aren't projected on, so their neighbours' counts and shares take in part of that weight.", "The d shell of Y is wide enough to take in part of the neighbours' states, so its weight in the filled states and at the Fermi level can be too high.", "These states are calculated without spin–orbit coupling, which would split Bi 6p."], "values": {"filled_shells": {"Y 4d": {"electrons_per_atom": 2.1, "centre_eV": null, "lower_mark_eV": null, "upper_mark_eV": -0.3}, "C 2p": {"electrons_per_atom": 3.3, "centre_eV": -2.76, "lower_mark_eV": -4.2, "upper_mark_eV": -1.8}, "Bi 6s": {"electrons_per_atom": 1.6, "centre_eV": -11.79, "lower_mark_eV": -12.1, "upper_mark_eV": -11.1}, "Bi 6p": {"electrons_per_atom": 3.8, "centre_eV": -3.43, "lower_mark_eV": -4.6, "upper_mark_eV": -2.5}}, "states_at_the_fermi_level_per_eV_per_atom": 0.61, "mean_states_per_eV_per_atom_in_ranges_from_the_fermi_level": {"−1.5 to 0 eV": 0.25, "−0.3 to 0 eV": 0.53, "0 to 0.3 eV": 0.74, "0 to 1.5 eV": 0.99}, "shares_at_the_fermi_level_percent": {"Y 4d": 86, "Bi 6p": 4, "C 2p": 3, "Bi 6s": 1, "the rest": 7}, "states_at_the_fermi_level_per_eV_per_atom_of_its_element": {"Y 4d": 0.89, "C 2p": 0.1, "Bi 6s": 0.024, "Bi 6p": 0.097}}, "structure": {"cell": {"a": 4.867, "c": 35.378}, "sites": [["Y", "4c", 0, 0.5, 0], ["Y", "4e", 0, 0, 0.069], ["Y", "4e", 0, 0, 0.2076], ["Y", "8g", 0, 0.5, 0.1369], ["C", "2a", 0, 0, 0], ["C", "4e", 0, 0, 0.14], ["Bi", "4e", 0, 0, 0.2984], ["Bi", "4e", 0, 0, 0.4313]], "relaxed_in": "r²SCAN+rVV10", "starting_structure": "a calculated one from the Alexandria database"}, "ground_state": {"method": "r²SCAN+rVV10", "program": "our DFT code", "energy_above_hull_meV_per_atom": 11, "magnetic_order": "none"}, "notes_on_the_results": {"notes": ["Part of Y 4d lies far down, among the s bands, which pull its lower mark down to −7.9 eV, and can pull its centre too, which comes out at −2.67 eV, so neither is given as a value.", "Within 1.5 eV of the Fermi level the density of states, per eV and atom and averaged over about 0.1 eV, is highest (1.55) at +1.10 eV. Within 1.5 eV of the Fermi level it is lowest (0.058) at −1.20 eV."]}, "run_times": {"this_property": ["Our DFT code, r²SCAN+rVV10 single point with density of states (17 atoms, 8×8×8 k-mesh, 14×14×14 k-mesh for the density of states): 87 s on 16 vCPUs (AMD EPYC)."]}}